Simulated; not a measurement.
{"material": "amorphous SiO₂/largely crystalline HfO₂ with an oxide layer of 75% Sr and 25% Tc", "family": "dipole layers between amorphous silica and largely crystalline hafnia", "design": {"dopant": "Tc", "codopant": "Sr", "share": 75}, "added_cations_1e14_per_cm2": {"Sr": 5.44, "Tc": 1.81}, "method": "Learned potentials made this structure. NEP89 quenched the two films, and PET-MAD relaxed them, and then, with every mass set to 25 u, melted the middle of the stack at 5000 K, held it at 3200 K for 4.5 ps, cooled it to 1400 K in 9 ps and then to 100 K, and relaxed it. r²SCAN at 500 eV (PAW, Γ point, dipole correction) then relaxed it for up to 12 steps, towards 0.12 eV/Å. Atoms tagged 0 stayed where the potentials put them, and those tagged 2 moved as one body. The undoped stacks' and crystalline oxides' values were calculated beforehand in the DFT code, with the same PAW files. A threshold shift is the vacuum step of a blank, which is the same stack with a layer of HfO₂, less this stack's. In trials with Tc alone, no chain of bonds joined the silica to the hafnia in 8 of 11 cells. The shift of such a cell is that of two separate faces with the oxide between them, and not of a bonded gate stack.", "check_against_measurements": "This method missed its check: for six elements, differences between mean shifts were 0.32 V off, where 0.25 was allowed and predicting no change gives 0.44. That supports a large change's direction, and not its size. The other quantities are unchecked. Measured with Sr alone, in other stacks: the most negative of five caps of unknown dose (Kirsch et al., Applied Physics Letters, 2008), whose shifts were 0.25 to 0.6 V in size (Sivasubramani et al., VLSI Symposium 2007). No measured shift was compared for Tc.", "limits": "There is no silicon channel, gate metal or fixed charge, and the layer was put at the interface by hand. The potentials have no explicit long-range electrostatics. PET-MAD's energies favour large dipoles more than r²SCAN's do, so it probably exaggerates differences between layers. The slab's free faces can set its gap. The melt's height is fixed by an assumed volume for each oxide, which the added thickness mostly repeats.", "note": "This is one small glass. Its step scatters from glass to glass by 0.6 to 1.2 V, depending on the layer, so only the mean of many is a prediction. A state's shares are as the DFT code divides it among the atoms, and another division would give other shares.", "zero_of_the_shifts": "The blank only adds HfO₂ to HfO₂, which should shift nothing, yet its vacuum step lies 0.26 ± 0.05 V from that of the stack with no layer, for an unknown cause. So the zero of these shifts is unsure by about that much, and those from the blank were mostly more negative than the measured ones.", "threshold_shift_of_all_cells_V": {"mean": -0.883, "standard_error": 0.09, "cells": 110, "mean_from_the_stack_with_no_layer": -0.602}, "r2SCAN": {"vacuum_step_hafnia_less_silica_eV": -1.012, "slab_gap_eV": 1.236, "highest_filled_state_shares": {"Si": 0.0, "O": 0.95, "Hf": 0.05, "Sr": 0.0, "Tc": 0.0}, "lowest_empty_state_shares": {"Si": 0.01, "O": 0.5, "Hf": 0.01, "Sr": 0.01, "Tc": 0.48}, "threshold_shift_V": -1.39, "largest_force_left_eV_per_angstrom": 0.114, "dopants": {"Sr": {"effective_coordination_number": 4.99, "oxygen_bond_angstrom": 2.526, "share_of_its_oxygens_on_Si": 0.48, "share_of_its_oxygens_on_Hf": 0.48}, "Tc": {"effective_coordination_number": 3.94, "oxygen_bond_angstrom": 1.726, "share_of_its_oxygens_on_Si": 0.12, "share_of_its_oxygens_on_Hf": 0.25}}, "Si_O_Si_bridges": 42, "oxygens_on_one_Si": 12, "O_O_bonds": 0}, "structure_from_the_learned_potentials": {"cell_angstrom": [10.5, 10.5, 30.0], "elements": "Si O O O O O Si Si Si O O Si O O O O Si O Si O O Si Si O O O Si O O Si O O Si Si O Si O Si O O Si Si Si O O O O O Si O O O O O O O O O Si O O O Si O Si O Si O O O Si O Hf Hf Hf O O O O O O O O O O O O Hf Hf Hf O O Hf Hf Hf O Hf Hf O Hf Hf O O O O O Hf O O O Hf Hf O Hf O O O Hf O Hf O O O O O O O O Hf O O O O O O Hf Hf Hf O Hf O O O O O O O O Sr O Sr Sr O O O O Sr O O O Tc O Tc Sr Sr", "tags": "111000101110100101011000000101000111100011001001010100101011011010010101222211222112211111121122212121211122111121112212211112222212212122211122111111111111111111111", "positions_angstrom": [[6.801, 5.967, 12.485], [9.382, 5.123, 9.776], [4.518, 0.353, 9.874], [1.648, 9.165, 5.644], [3.771, 7.743, 5.266], [7.476, 1.032, 5.907], [2.468, 6.614, 15.089], [8.667, 5.42, 8.32], [7.913, 1.53, 14.996], [0.099, 10.213, 12.674], [3.855, 7.476, 14.696], [5.131, 8.196, 6.053], [9.324, 8.716, 10.82], [7.151, 5.95, 8.201], [3.136, 3.356, 7.21], [1.1, 7.514, 14.975], [9.757, 3.975, 6.298], [8.858, 2.489, 14.131], [4.71, 3.02, 7.182], [4.21, 2.672, 11.273], [0.099, 4.056, 11.734], [0.182, 9.459, 6.26], [2.316, 7.725, 5.963], [6.136, 0.165, 7.93], [9.752, 8.157, 5.923], [8.655, 4.036, 7.487], [6.038, 0.501, 6.37], [1.163, 6.376, 10.883], [9.465, 2.635, 5.493], [0.426, 4.953, 10.451], [4.958, 1.707, 6.244], [1.26, 6.576, 5.544], [10.224, 6.617, 6.108], [2.189, 7.636, 10.921], [2.947, 7.804, 12.351], [4.962, 1.95, 10.134], [6.909, 9.062, 15.36], [5.891, 5.716, 7.212], [1.317, 1.88, 8.511], [0.708, 3.971, 7.015], [6.081, 10.492, 9.528], [4.321, 7.817, 13.186], [0.189, 0.71, 8.67], [9.818, 6.382, 7.68], [5.156, 9.203, 13.264], [0.458, 9.828, 7.836], [9.933, 0.17, 5.544], [6.607, 1.396, 10.304], [9.016, 1.282, 6.261], [7.513, 6.91, 11.379], [6.062, 6.858, 6.038], [10.316, 0.548, 10.214], [9.345, 1.273, 7.881], [4.539, 5.926, 8.103], [3.47, 7.484, 9.929], [2.402, 7.455, 7.573], [5.255, 6.573, 12.659], [9.585, 5.311, 5.37], [0.064, 9.743, 11.189], [1.557, 4.323, 9.402], [4.741, 8.423, 7.624], [1.388, 8.99, 10.614], [7.804, 8.497, 11.258], [5.104, 2.772, 8.726], [6.602, 9.644, 13.905], [5.697, 9.625, 5.547], [1.774, 3.389, 8.08], [8.695, 0.445, 15.97], [5.662, 4.224, 6.612], [6.846, 2.298, 15.939], [3.788, 7.325, 8.38], [6.783, 9.195, 10.189], [4.391, 4.524, 24.294], [7.892, 9.776, 24.312], [6.141, 1.86, 23.197], [7.891, 0.744, 22.92], [5.852, 4.428, 20.408], [3.306, 10.354, 15.448], [6.143, 8.482, 24.681], [4.392, 3.271, 22.709], [7.895, 8.526, 22.726], [8.176, 4.653, 16.266], [6.089, 1.928, 21.113], [6.139, 5.671, 24.726], [6.138, 0.425, 24.733], [2.503, 4.583, 20.268], [1.224, 8.117, 18.867], [6.379, 6.01, 19.206], [4.456, 8.247, 20.579], [0.654, 7.169, 17.116], [6.274, 7.125, 21.051], [4.391, 0.744, 22.912], [8.039, 9.528, 17.338], [0.817, 3.323, 20.567], [4.391, 9.778, 24.309], [0.891, 0.745, 22.912], [0.891, 4.525, 24.299], [9.686, 4.428, 17.868], [4.394, 8.524, 22.725], [5.558, 0.568, 19.557], [7.89, 4.524, 24.297], [9.683, 7.552, 21.044], [2.641, 0.428, 24.73], [6.928, 0.738, 13.881], [0.051, 5.982, 18.644], [7.094, 2.134, 18.814], [2.643, 7.114, 23.206], [9.638, 3.232, 24.672], [8.773, 9.911, 19.201], [4.43, 2.292, 18.942], [7.71, 3.126, 20.503], [0.863, 6.642, 20.372], [9.644, 8.484, 24.682], [7.981, 8.572, 20.481], [7.556, 7.636, 18.757], [2.535, 2.027, 21.055], [7.892, 5.999, 22.914], [9.64, 1.862, 23.201], [3.839, 9.905, 19.626], [9.643, 7.115, 23.207], [2.643, 5.673, 24.727], [7.516, 6.181, 14.006], [6.13, 10.235, 17.84], [2.694, 7.329, 21.104], [9.526, 2.192, 21.019], [2.642, 3.232, 24.664], [0.887, 3.272, 22.715], [9.642, 0.427, 24.734], [2.641, 1.861, 23.195], [7.891, 3.272, 22.712], [4.724, 7.122, 18.959], [9.641, 5.672, 24.727], [0.893, 5.997, 22.913], [5.911, 4.795, 17.536], [0.892, 8.523, 22.725], [5.788, 2.857, 17.452], [0.891, 9.779, 24.308], [6.142, 7.115, 23.205], [6.14, 3.23, 24.666], [4.062, 3.434, 20.603], [10.355, 4.938, 20.855], [1.935, 0.905, 17.548], [4.393, 5.997, 22.908], [2.641, 8.485, 24.679], [5.526, 4.631, 14.955], [6.396, 6.972, 16.408], [1.57, 2.008, 14.981], [2.635, 6.674, 16.719], [1.214, 10.316, 19.782], [9.551, 8.337, 16.742], [8.411, 2.678, 11.684], [4.203, 4.177, 12.942], [8.118, 4.656, 19.186], [2.457, 5.244, 14.266], [4.001, 2.426, 16.277], [6.207, 9.611, 20.723], [9.764, 8.971, 14.404], [6.719, 4.434, 12.149], [7.68, 9.055, 12.79], [0.098, 5.272, 16.307], [2.678, 1.311, 16.07], [0.249, 3.003, 18.636], [6.812, 5.525, 15.636], [4.434, 8.491, 16.972], [0.246, 4.112, 14.175]]}, "structure_after_r2SCAN": {"cell_angstrom": [10.5, 10.5, 30.0], "elements": "Si O O O O O Si Si Si O O Si O O O O Si O Si O O Si Si O O O Si O O Si O O Si Si O Si O Si O O Si Si Si O O O O O Si O O O O O O O O O Si O O O Si O Si O Si O O O Si O Hf Hf Hf O O O O O O O O O O O O Hf Hf Hf O O Hf Hf Hf O Hf Hf O Hf Hf O O O O O Hf O O O Hf Hf O Hf O O O Hf O Hf O O O O O O O O Hf O O O O O O Hf Hf Hf O Hf O O O O O O O O Sr O Sr Sr O O O O Sr O O O Tc O Tc Sr Sr", "tags": "111000101110100101011000000101000111100011001001010100101011011010010101222211222112211111121122212121211122111121112212211112222212212122211122111111111111111111111", "positions_angstrom": [[6.6, 6.02, 12.473], [9.357, 5.126, 9.778], [4.43, 0.346, 9.802], [1.648, 9.165, 5.644], [3.771, 7.743, 5.266], [7.476, 1.032, 5.907], [2.218, 6.636, 15.044], [8.667, 5.42, 8.32], [7.664, 1.594, 15.038], [0.039, 10.145, 12.644], [3.609, 7.521, 14.691], [5.131, 8.196, 6.053], [9.189, 8.745, 10.771], [7.151, 5.95, 8.201], [3.136, 3.356, 7.21], [0.852, 7.526, 14.943], [9.757, 3.975, 6.298], [8.612, 2.549, 14.161], [4.71, 3.02, 7.182], [4.104, 2.64, 11.24], [0.031, 4.033, 11.74], [0.182, 9.459, 6.26], [2.316, 7.725, 5.963], [6.136, 0.165, 7.93], [9.752, 8.157, 5.923], [8.655, 4.036, 7.487], [6.038, 0.501, 6.37], [1.143, 6.33, 10.892], [9.465, 2.635, 5.493], [0.386, 4.918, 10.459], [4.958, 1.707, 6.244], [1.26, 6.576, 5.544], [10.224, 6.617, 6.108], [2.108, 7.634, 10.877], [2.801, 7.89, 12.32], [4.882, 1.928, 10.115], [6.882, 9.017, 15.301], [5.891, 5.716, 7.212], [1.317, 1.88, 8.511], [0.708, 3.971, 7.015], [5.999, 10.475, 9.514], [4.132, 7.893, 13.211], [0.189, 0.71, 8.67], [9.818, 6.382, 7.68], [4.981, 9.266, 13.332], [0.458, 9.828, 7.836], [9.933, 0.17, 5.544], [6.509, 1.356, 10.338], [9.016, 1.282, 6.261], [7.41, 6.92, 11.402], [6.062, 6.858, 6.038], [10.285, 0.545, 10.201], [9.345, 1.273, 7.881], [4.539, 5.926, 8.103], [3.426, 7.468, 9.927], [2.402, 7.455, 7.573], [5.084, 6.683, 12.634], [9.585, 5.311, 5.37], [-0.026, 9.717, 11.149], [1.53, 4.301, 9.416], [4.741, 8.423, 7.624], [1.258, 8.937, 10.516], [7.684, 8.506, 11.236], [5.104, 2.772, 8.726], [6.468, 9.656, 13.897], [5.697, 9.625, 5.547], [1.774, 3.389, 8.08], [8.424, 0.541, 16.049], [5.662, 4.224, 6.612], [6.556, 2.389, 15.913], [3.788, 7.325, 8.38], [6.64, 9.145, 10.158], [4.117, 4.487, 24.266], [7.617, 9.739, 24.285], [5.867, 1.822, 23.17], [7.617, 0.707, 22.892], [5.548, 4.358, 20.347], [2.7, 10.262, 15.675], [5.868, 8.445, 24.654], [4.118, 3.234, 22.682], [7.62, 8.488, 22.699], [7.874, 4.814, 16.306], [5.833, 1.866, 21.084], [5.865, 5.634, 24.699], [5.864, 0.388, 24.706], [2.21, 4.533, 20.251], [1.037, 8.027, 18.849], [6.104, 5.95, 19.182], [4.211, 8.171, 20.565], [0.393, 7.156, 17.103], [6.022, 7.04, 21.014], [4.117, 0.706, 22.884], [7.791, 9.531, 17.34], [0.517, 3.232, 20.52], [4.116, 9.741, 24.282], [0.616, 0.708, 22.885], [0.617, 4.488, 24.272], [9.4, 4.437, 17.847], [4.119, 8.486, 22.698], [5.325, 0.495, 19.53], [7.615, 4.486, 24.27], [9.438, 7.499, 21.014], [2.367, 0.391, 24.702], [6.743, 0.752, 13.919], [-0.346, 6.037, 18.618], [6.804, 2.063, 18.775], [2.368, 7.077, 23.179], [9.363, 3.195, 24.645], [8.42, 9.884, 19.232], [4.16, 2.212, 18.952], [7.436, 3.059, 20.471], [0.602, 6.533, 20.336], [9.37, 8.447, 24.655], [7.71, 8.486, 20.456], [7.292, 7.561, 18.708], [2.252, 1.956, 21.031], [7.617, 5.962, 22.886], [9.366, 1.825, 23.174], [3.594, 9.824, 19.614], [9.368, 7.078, 23.18], [2.369, 5.635, 24.7], [7.266, 6.164, 14.008], [5.834, 10.168, 17.78], [2.407, 7.331, 21.08], [9.252, 2.13, 20.988], [2.368, 3.195, 24.637], [0.612, 3.235, 22.688], [9.368, 0.39, 24.706], [2.367, 1.824, 23.168], [7.616, 3.235, 22.685], [4.445, 7.046, 18.94], [9.367, 5.635, 24.7], [0.618, 5.96, 22.886], [5.587, 4.786, 17.444], [0.617, 8.485, 22.698], [5.486, 2.833, 17.465], [0.617, 9.742, 24.281], [5.868, 7.077, 23.178], [5.866, 3.193, 24.639], [3.766, 3.371, 20.585], [10.058, 4.852, 20.793], [1.688, 0.938, 17.906], [4.118, 5.96, 22.881], [2.367, 8.447, 24.652], [5.218, 4.66, 14.839], [6.003, 7.003, 16.292], [1.057, 2.008, 15.396], [2.366, 6.613, 16.673], [1.099, 10.067, 20.169], [9.365, 8.418, 16.763], [8.218, 2.757, 11.721], [3.909, 4.342, 12.7], [7.801, 4.581, 19.145], [2.228, 5.288, 14.185], [3.679, 2.3, 16.356], [5.93, 9.525, 20.696], [9.601, 9.107, 14.452], [6.474, 4.496, 12.098], [7.518, 9.119, 12.736], [-0.19, 5.261, 16.27], [2.264, 1.271, 16.348], [-0.012, 3.029, 18.573], [6.467, 5.534, 15.599], [4.032, 8.475, 17.058], [0.089, 4.074, 14.2]]}, "run_times": ["melt and quench of 2 cells with the learned potential PET-MAD, 64 runs (165 atoms): 2,570 to 5,866 s each on 4 vCPUs (AMD EPYC, Intel Xeon).", "r²SCAN relaxation, 127 runs (165 atoms): 171 to 1,228 s each on 16 vCPUs (AMD EPYC, Intel Xeon).", "HSE06 single point, 4 runs (165 atoms): 699 to 2,235 s each on 16 vCPUs (AMD EPYC, Intel Xeon)."]}